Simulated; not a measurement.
{"formula": "Mg4RhAu2", "space_group": "R-3m", "property": "electric field gradients and quadrupole couplings", "method": {"name": "r²SCAN", "program": "dft", "known_error": "These runs use's own PAW data, which differ from the ground state's."}, "notes": ["The gradients are for atoms at rest. Vzz is the tensor's principal value of largest size. A coupling is the size of eQVzz/h, for the isotope's tabulated quadrupole moment Q (Stone, IAEA, INDC(NDS)-0833, 2021). A site's number counts its element's sites in the structure's order.", "Spin–orbit coupling is left out, which can move the gradients at and beside Au. In our tests it moved some heavy elements' by next to nothing, and Bi's in Bi₂Se₃ by over half."], "caution": "Some of these results are doubtful; see the notes after them.", "structure": {"cell": {"a": 4.481, "c": 22.013}, "sites": [["Mg", "6c", 0, 0, 0.1263], ["Mg", "6c", 0, 0, 0.376], ["Rh", "3a", 0, 0, 0], ["Au", "6c", 0, 0, 0.2518]], "relaxed_in": "r²SCAN", "starting_structure": "a calculated one from the Alexandria database"}, "values": {"sites": {"Mg1": {"Vzz_1e21_V_per_m2": -1.66, "asymmetry": 0.0, "isotope": "25Mg", "quadrupole_coupling_size_MHz": 8.0, "highest_NQR_line_MHz": 2.4}, "Mg2": {"Vzz_1e21_V_per_m2": 1.43, "asymmetry": 0.0, "isotope": "25Mg", "quadrupole_coupling_size_MHz": 6.87, "highest_NQR_line_MHz": 2.06}, "Rh": {"Vzz_1e21_V_per_m2": -1.62, "asymmetry": 0.0}, "Au": {"Vzz_1e21_V_per_m2": -5.26, "asymmetry": 0.0, "Vzz_axis": "along c (towards a neighbouring Mg)", "isotope": "197Au", "quadrupole_coupling_size_MHz": 69.5, "highest_NQR_line_MHz": 34.8}}}, "ground_state": {"method": "r²SCAN", "program": "dft", "energy_above_hull_meV_per_atom": 5, "magnetic_order": "none"}, "notes_on_the_results": {"notes": ["By Löwdin's projections in the DFT code, Au's d orbitals hold 9.83 electrons, and dxy + dx²−y² − (dxz + dyz)/2 − dz² is 0.00, with z along the axis of Vzz. These counts move charge from anions to cations, so they compare only between sites with like neighbours, and to about 0.03 electron. A positive imbalance makes Vzz more positive, but uneven p orbitals, which aren't counted, often outweigh it.", "The gradient at Au is less sure than the known error says. Those of linear gold(I) were 11 to 38% too small, and those of square-planar gold(III) up to 1.9 mm/s off, most of all where the measured one is near zero.", "At Mg1, Mg2 and Rh, a coarser mesh of k-points may change the gradient by up to a quarter, or by 0.04 × 10²¹ V/m² where it is small."]}, "run_times": {"this_property": ["r²SCAN single point with electric field gradients (7 atoms, 2,916 k-points): 70 s on 4 vCPUs (Intel Xeon).", "r²SCAN single point with electric field gradients on a coarser k-mesh as a check (7 atoms, 1,372 k-points): 53 s on 4 vCPUs (Intel Xeon).", "r²SCAN single point (7 atoms, 864 k-points): 16 s on 4 vCPUs (AMD EPYC).", "Together these used 9.3 vCPU-minutes."]}}